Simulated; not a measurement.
{"formula": "C10H12Br2CuN4O2", "space_group": "P-1", "property": "refractive index and optical absorption", "method": {"name": "r²SCAN+rVV10 by independent particles, moved to HSE06's gap, without excitons, local fields, phonons or spin–orbit coupling", "program": "dft", "known_error": "We have no test on magnets, and in our tests on 54 other crystals with direct gaps over 1.2 eV, it missed the refractive index measured below the gap by 3% on average."}, "notes": ["The onsets share the error of HSE06's gap. In our tests on nine magnetic oxides of copper, HSE06's gap was always wider than the measured one, by 1.4 eV on average.", "The remaining notes are on the crystal's structure and ground state.", "r²SCAN binds monovalent Cu in halides too weakly against divalent Cu and the metal, by 0.3 to 0.5 eV for each Cu atom in our tests against measurement. So it makes the real CuCl, CuBr and CuI unstable, and halides with less Cu too stable.", "Without a U, the gap in r²SCAN+rVV10 of a compound with moments on an open d shell can be several times too narrow.", "r²SCAN+rVV10 can choose the wrong magnetic order, or give one to a crystal that really has none."], "caution": "Some of these results are doubtful; see the notes after them.", "structure": {"cell": {"a": 3.866, "b": 7.376, "c": 11.442, "alpha": 88.67, "beta": 88.05, "gamma": 81.06}, "sites": [["Cu", "1a", 0, 0, 0], ["C", "2i", 0.0138, 0.4327, 0.7501], ["C", "2i", 0.0396, 0.3295, 0.8526], ["C", "2i", 0.1347, 0.9085, 0.244], ["C", "2i", 0.1709, 0.7972, 0.3454], ["C", "2i", 0.309, 0.762, 0.5447], ["O", "2i", 0.2887, 0.8709, 0.4386], ["N", "2i", 0.0333, 0.843, 0.146], ["N", "2i", 0.0927, 0.6287, 0.3496], ["H", "2i", 0.0814, 0.57, 0.7495], ["H", "2i", 0.0562, 0.7198, 0.5663], ["H", "2i", 0.1229, 0.3812, 0.9329], ["H", "2i", 0.1922, 0.0475, 0.2425], ["H", "2i", 0.3813, 0.8511, 0.611], ["H", "2i", 0.5074, 0.6404, 0.5351], ["Br", "2i", 0.4342, 0.7737, 0.9038]], "relaxed_in": "r²SCAN+rVV10", "starting_structure": "a measured one from the Crystallography Open Database"}, "values": {"refractive_index_at_long_wavelengths": 1.83, "electronic_permittivity": 3.33, "refractive_index_at_589_nm": 1.89, "refractive_index_at_589_nm_by_polarisation": {"nearly perpendicular to the bc plane": 1.74, "at 42° from c": 1.9, "at 40° from b": 2.01}, "birefringence_at_long_wavelengths": 0.258, "birefringence_at_589_nm": 0.278, "abbe_number": null, "onset_of_direct_absorption_at_1_per_μm_eV": 2.77, "onset_above_band_gap_eV": 0.09, "onset_of_direct_absorption_at_10_per_μm_eV": 3.84, "direct_absorption_at_589_nm_per_μm": 0, "efficiency_of_an_ideal_solar_cell_0.5_μm_thick_by_direct_absorption_percent": 4.9}, "ground_state": {"method": "r²SCAN+rVV10", "program": "dft", "energy_above_hull_meV_per_atom": 281, "magnetic_order": "antiferromagnetic"}, "notes_on_the_results": {"notes": ["Every transition is moved up by 1.48 eV, which makes the least direct gap 2.70 eV, as in HSE06. The band gap in HSE06 is 2.68 eV, and without phonons nothing is absorbed between the two.", "The transition across r²SCAN+rVV10's least direct gap is forbidden or nearly so: its Kane energy 2|p|²/m is under 0.01 eV. The first transition at that point whose mean Kane energy is 1 eV or more lies 2.71 eV higher.", "Some polarisation reaches 1 per μm at 2.74 eV, but from 2.89 to 3.05 eV none does, and only at 3.30 eV do they all. The first polarisation lies at 8° from a and the last at 39° from c, 50° apart. In between, the strongest absorption falls back to 0.00 per μm, at 2.95 eV.", "Up to 10 eV, the mean ε₂, smoothed by 0.1 eV, has 7 peaks, of which the lowest in energy and the most prominent are 0.50 at 3.4 eV, 2.3 at 4.6 eV, 3.8 at 6.5 eV and 3.5 at 8.3 eV.", "The mean index rises by 0.0615 from 656 to 486 nm, for an Abbe number of 14.4, which doesn't count, since the crystal absorbs at or near those wavelengths.", "Sunlight (AM1.5G) offers 4.2 mA/cm² above the band gap of 2.68 eV, of which a film 500 nm thick on a mirror, with no reflection at its front, absorbs 2.3. With only the radiative loss of a perfect absorber with that gap, a film's efficiency would be 4.9%. That is as uncertain as the absorption near the edge.", "The shift exceeds the gap that it corrects, so the strength of the absorption near the edge is uncertain. Where that absorption is strong, the index is uncertain too, even at long wavelengths. In a magnet one shift for all transitions is crude, and those within an ion's own shell, which colour many such crystals, are missing. Local fields, which are strong in a molecule or a molecular ion, would lower the index most along its bonds, and can halve the birefringence, though they hardly changed a carbonate's.", "A weaker band lies below the main absorption, and the onset at 1 per μm may be either's."]}, "run_times": {"this_property": ["HSE06 single point with band energies (62 atoms, 12 k-points, bands at 7 k-points, spin-polarised): 49 s on 32 vCPUs (AMD EPYC).", "r²SCAN+rVV10 single point with independent-particle optics (62 atoms, 75 k-points, 270 bands, k·p interpolation between the k-points, spin-polarised): 2.8 min on 16 vCPUs (AMD EPYC).", "r²SCAN+rVV10 single point with independent-particle optics (62 atoms, 75 k-points, 1 k-point for the optics, 75 empty bands, spin-polarised): 1.9 min on 16 vCPUs (AMD EPYC).", "Together these used 1.7 vCPU-hours."]}}